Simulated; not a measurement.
{"formula": "Y4C2F", "space_group": "Imma", "property": "relaxed structure and formation energy", "method": {"name": "r²SCAN", "program": "dft", "known_error": "On alloys and other crystals with few anions or none in our tests, it missed measured formation enthalpies by 0.05 eV per atom and volumes by 1.5% on average. Its competing phases and elements may have used any of our builds. Put on one zero, their energies agreed within 0.13 meV per atom in nine of ten, but about one magnetic run in fifty ended in another state."}, "notes": ["A learned potential took the relaxation's first steps, and DFT finished it. No distortion of lower symmetry was looked for, except any that an order of spins or orbitals brings, so the crystal may be unstable against one.", "The hull is built from a list of measured and predicted phases of these elements, in the same method. Most of those were relaxed by a learned potential and then loosely by DFT, which in a few left the potential's cell as it was.", "In our tests the cohesive energies of 22 transition metals missed by 0.4 eV per atom on average, and a compound carries its elements' errors in proportion.", "The states at the Fermi level are averaged over about 0.1 eV.", "A label such as Y1 counts that element's sites, in the structure's order.", "The formation energy is relative to hcp Y (ferromagnetic in r²SCAN, unlike the real metal; the moments lower that metal by about 40 meV per Y atom), graphite and F₂ molecules.", "Our list of phases has no other structure of this formula, so none was compared."], "values": {"formation_energy_eV_per_atom": -1.195, "energy_above_hull_meV_per_atom": 39, "cohesive_energy_eV_per_atom": 5.85, "band_gap_eV": 0.0, "states_at_fermi_level_per_eV_per_atom": 0.4, "unenhanced_sommerfeld_coefficient_mJ_per_K2_per_mol_of_atoms": 0.94, "density_g_per_cm3": 4.98, "volume_Å3_per_atom": 18.98, "magnetic_order": "none", "dimensions_of_bonding": 3, "is_polar": false, "nearest_neighbours_Å": {"Y–C": 2.46, "Y–F": 2.6}, "neighbours": {"Y1": "3 C (1 at 2.46 and 2 at 2.48 Å), 1 F at 2.60 Å and 9 Y at 3.37 to 3.62 Å", "Y2": "3 C (2 at 2.46 and 1 at 2.47 Å), 2 F at 2.67 Å and 9 Y at 3.32 to 3.64 Å", "C1": "6 Y at 2.46 Å", "C2": "6 Y (2 at 2.47 and 4 at 2.48 Å)", "F": "6 Y (2 at 2.60 and 4 at 2.67 Å)"}, "lowest_mixture_of_other_formulas": [{"formula": "Y2C", "space_group": "R-3m", "share_of_atoms": 0.643, "formation_energy_eV_per_atom": -0.418, "structure_is_from": "the Materials Project"}, {"formula": "Y2CF2", "space_group": "P-3m1", "share_of_atoms": 0.357, "formation_energy_eV_per_atom": -2.704, "structure_is_by_analogy": true}], "energy_above_that_mixture_meV_per_atom": 39}, "structure": {"cell": {"a": 7.212, "b": 7.282, "c": 10.117}, "sites": [["Y", "8h", 0, 0.0171, 0.2433], ["Y", "8i", 0.2299, 0.25, 0.0064], ["C", "4a", 0, 0, 0], ["C", "4c", 0.25, 0.25, 0.25], ["F", "4b", 0, 0, 0.5]], "relaxed_in": "r²SCAN", "before_relaxation": {"source": "a calculated one from the Alexandria database", "space_group": "Imma", "cell": {"a": 7.245, "b": 7.288, "c": 10.185}, "sites": [["Y", "8h", 0, 0.0163, 0.2425], ["Y", "8i", 0.2292, 0.25, 0.0072], ["C", "4a", 0, 0, 0], ["C", "4c", 0.25, 0.25, 0.25], ["F", "4b", 0, 0, 0.5]]}}, "notes_on_the_results": {"notes": ["Through its 3 C and 1 F, Y1 shares edges with 5 Y, and corners with 10 Y (Y–C/F–Y 93 to 180°). Through its 3 C and 2 F, Y2 shares edges with 8 Y, and corners with 9 Y (Y–C/F–Y 93 to 180°).", "The relaxed crystal is itself among the listed phases, one from Alexandria.", "No lower state came from starting with parallel spins."]}, "run_times": {"relaxation_and_ground_state": ["The learned potential PET-MAD, first guess at the structure, which DFT may not use (14 atoms): 10 s on 4 vCPUs (AMD EPYC).", "r²SCAN single point, 5 runs (14 atoms): from 7 s (5×5×5 k-mesh, light settings) to 32 s (48 k-points, spin-polarised) on 4 vCPUs, summing to 87 s.", "r²SCAN relaxation (14 atoms, 5×5×5 k-mesh, 5 steps): 13 s on 4 vCPUs (AMD EPYC 9R45).", "r²SCAN single point with band energies (14 atoms, 192 k-points, bands at 153 k-points): 13 s on 16 vCPUs (AMD EPYC).", "Together these used 11 vCPU-minutes."]}}